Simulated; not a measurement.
{"formula": "GdSbBr6", "space_group": "C2", "property": "magnetic ground state among collinear orders", "method": {"name": "r²SCAN+rVV10", "program": "dft", "known_error": "On compounds whose moments are Gd's in our tests, it told rightly whether a magnet has a net moment or is an antiferromagnet in 74 of 88, and gave a net moment to 14 of the 68 antiferromagnets. Its competing phases and elements may have used any of our builds. Put on one zero, their energies agreed within 0.13 meV per atom in nine of ten, but about one magnetic run in fifty ended in another state."}, "notes": ["The moments are spins alone, and a site's is that within a sphere whose radius is about 0.4 of its atom's shortest bond.", "The values with spin–orbit coupling rest on a further run, with no atom moved and the spins started along c. All the others leave it out.", "The gap of a halide in r²SCAN+rVV10 is typically 25 to 35% too narrow, by our tests.", "With spin–orbit coupling a gap in r²SCAN+rVV10 is usually too narrow, so it needn't be nearer the real one than the gap without."], "caution": "Some of these results are doubtful; see the notes after them.", "values": {"magnetic_order": "ferromagnetic", "kind_of_order_is_decided_in_this_method": false, "net_moment_μB_per_formula_unit": 7.0, "magnetisation_T": 0.3, "site_moments_μB": {"Gd": 6.97}, "with_spin_orbit": {"sizes_of_spin_moments_μB": {"Gd": 6.95}, "net_spin_moment_μB_per_formula_unit": 6.98}, "without_it_on_the_same_k_points": {"sizes_of_spin_moments_μB": {"Gd": 6.97}, "net_spin_moment_μB_per_formula_unit": 7.0}, "list_of_orders": [{"order": "spins opposed in all of the Gd–Gd pairs at 6.75 Å and 2/3 at 7.09 Å", "energy_meV_per_magnetic_atom": -0.1}, {"order": "spins opposed in none of the Gd–Gd pairs at 6.75 Å and 2/3 at 7.09 Å", "energy_meV_per_magnetic_atom": 0.0}, {"order": "spins opposed in all of the Gd–Gd pairs at 6.75 Å and none at 7.09 Å", "energy_meV_per_magnetic_atom": 0.0}, {"order": "parallel spins", "energy_meV_per_magnetic_atom": 0}]}, "structure": {"cell": {"a": 7.097, "b": 12.269, "c": 6.752, "beta": 110.35}, "sites": [["Gd", "2a", 0, 0, 0], ["Sb", "2a", 0, 0.3328, 0], ["Br", "4c", 0.2366, 0.1672, 0.2562], ["Br", "4c", 0.2444, 0.3376, 0.7501], ["Br", "4c", 0.2471, 0.9944, 0.7495]], "relaxed_in": "r²SCAN+rVV10", "starting_structure": "a calculated one from the Open Quantum Materials Database"}, "ground_state": {"method": "r²SCAN+rVV10", "program": "dft", "energy_above_hull_meV_per_atom": 23}, "notes_on_the_results": {"notes": ["By their coarse meshes of k-points, the list's energies can be several meV off.", "The lowest orders that were compared lie within 1 meV per magnetic atom of each other, so in this method the crystal would order only below about 10 K, if at all, unless other pairs of spins couple more strongly.", "The magnetic order is undecided, since the lowest states are too close to rank with confidence. One of them has opposed spins and no net moment, and the values are for another.", "No state is clearly lower than this one, of those found from six collinear starts. The list's distances and energies, per Gd, are from rougher runs with fewer k-points, on the structure relaxed from parallel spins. With the full k-points, and relaxed only where that promised a gain, the best other state lies 0.1 meV per Gd lower. That is so slight that parallel spins are shown by convention."]}}